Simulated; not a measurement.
{"formula": "Ba8Cu3In4N5", "space_group": "Immm", "property": "band gap", "method": {"name": "HSE06, without phonons or spin–orbit coupling, but for the values that name the coupling", "program": "dft", "known_error": "In our tests HSE06 closed several narrow gaps, of up to 0.3 eV, and an optical one of 0.75 eV. A zero can also be false where the real crystal has a lower symmetry."}, "notes": ["The calculation keeps the crystal's symmetry, so it could miss a gap that needs orbitals or charges to order, or atoms to pair."], "values": {"band_gap_eV": 0.0, "band_gap_with_spin_orbit_eV": 0.0}, "structure": {"cell": {"a": 3.929, "b": 12.597, "c": 20.079}, "sites": [["Ba", "8l", 0, 0.3433, 0.403], ["Ba", "8l", 0, 0.3552, 0.2082], ["Cu", "2a", 0, 0, 0], ["Cu", "4i", 0, 0, 0.1923], ["In", "4g", 0, 0.3636, 0], ["In", "4i", 0, 0, 0.4196], ["N", "2b", 0, 0.5, 0.5], ["N", "8l", 0, 0.1475, 0.1948]], "relaxed_in": "r²SCAN+rVV10", "starting_structure": "a calculated one from the Open Quantum Materials Database"}, "ground_state": {"method": "r²SCAN+rVV10", "program": "dft", "energy_above_hull_meV_per_atom": 4, "band_gap_eV": 0.0, "magnetic_order": "none"}, "notes_on_the_results": {"notes": ["When HSE06 is made self-consistent with spin–orbit coupling, there is still no gap."]}, "run_times": {"this_property": ["HSE06 single point with band energies (20 atoms, 48 k-points, bands at 8 k-points): 28 s on 32 vCPUs (AMD EPYC).", "HSE06 single point (20 atoms, 48 k-points): 18 s on 32 vCPUs (AMD EPYC).", "r²SCAN+SOC single point with band energies (20 atoms, 81 k-points, with a search for the band edges over many further k-points): 49 s on 16 vCPUs (AMD EPYC).", "HSE06+SOC single point with band energies (20 atoms, 48 k-points, bands at 3 k-points): 15 min on 16 vCPUs (Intel Xeon).", "r²SCAN single point (20 atoms, 24 k-points): 28 s on 4 vCPUs (Intel Xeon).", "r²SCAN single point (20 atoms, 216 k-points): 59 s on 16 vCPUs (Intel Xeon).", "r²SCAN single point with band energies (20 atoms, 96 k-points, bands at 99 k-points): 27 s on 16 vCPUs (AMD EPYC).", "Together these used 5.1 vCPU-hours."]}}